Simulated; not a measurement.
{"formula": "NaGe3P3", "space_group": "Pmc2_1", "property": "Seebeck coefficient against doping and temperature", "of": {"carriers": "electrons"}, "method": {"name": "Boltzmann equation at a constant relaxation time, on HSE06's bands with spin–orbit coupling, as our own script fitted them to its levels and r²SCAN's", "program": "The DFT code and BoltzTraP2 26.3.1", "known_error": "In our only tests with gaps over 1 eV in r²SCAN, on three oxides and TiCoSb, whose gaps reach 2.2 eV, it fell short of all 14 measured coefficients, typically by a third. Our checks add no k-points between the lines that a note describes, so a value can occasionally be off by several times what they show, above all where many bands cross near an edge, as in a supercell."}, "notes": ["Each mass is that of one parabolic band with as many electrons and the same conductivity or Seebeck coefficient.", "The values without an axis are for grains of all orientations side by side.", "While one sign of carrier conducts, the coefficient depends on how the relaxation time changes with energy, and not on its length. The second set of values has scattering in proportion to the density of states, which in doped crystals missed measurements by more, nearly always falling short, and sometimes had the wrong sign.", "Doping only moves the Fermi level in the static crystal's bands, which is crude at 10²¹ per cm³. Phonon drag and polarons are left out, and whether the crystal can be so doped or so heated isn't calculated.", "The remaining notes are on the crystal's structure and ground state.", "The gap in r²SCAN is typically 20 to 30% too narrow, by our tests."], "structure": {"cell": {"a": 3.63, "b": 8.412, "c": 10.444}, "sites": [["Na", "2a", 0, 0.1345, 0], ["Ge", "2a", 0, 0.2053, 0.2854], ["Ge", "2a", 0, 0.502, 0.8508], ["Ge", "2b", 0.5, 0.317, 0.5853], ["P", "2a", 0, 0.2725, 0.7209], ["P", "2b", 0.5, 0.129, 0.4226], ["P", "2b", 0.5, 0.434, 0.9875]], "relaxed_in": "r²SCAN", "starting_structure": "a measured one from the Crystallography Open Database"}, "values": {"net_doping_per_cm3": [1e+18, 1e+19, 1e+20, 1e+21], "seebeck_coefficient_microvolt_per_K": {"300 K": [-372, -184, -61, -71], "600 K": [-485, -293, -158, -116], "900 K": [-602, -409, -250, -146]}, "seebeck_coefficient_with_scattering_by_density_of_states_microvolt_per_K": {"300 K": [-323, -140, -13, -21], "600 K": [-407, -213, -46, -18], "900 K": [-471, -275, -97, -26]}, "seebeck_coefficient_by_axis_microvolt_per_K": {"a": {"300 K": [-371, -183, -66, -90], "600 K": [-507, -318, -208, -140], "900 K": [-664, -471, -312, -170]}, "b": {"300 K": [-371, -184, -58, -47], "600 K": [-474, -281, -132, -80], "900 K": [-564, -369, -202, -103]}, "c": {"300 K": [-373, -186, -59, -36], "600 K": [-474, -280, -128, -66], "900 K": [-558, -363, -194, -95]}}, "conductivity_over_relaxation_time_1e18_per_ohm_m_s": {"300 K": [0.069, 0.68, 5.5, 43], "600 K": [0.061, 0.6, 5.2, 42], "900 K": [0.052, 0.52, 4.8, 40]}, "conductivity_over_relaxation_time_by_axis_1e18_per_ohm_m_s": {"a": {"300 K": [0.067, 0.65, 5.2, 80], "600 K": [0.061, 0.6, 5.7, 80], "900 K": [0.064, 0.64, 6.5, 78]}, "b": {"300 K": [0.057, 0.56, 4.5, 21], "600 K": [0.049, 0.48, 3.9, 20], "900 K": [0.038, 0.37, 3.2, 18]}, "c": {"300 K": [0.084, 0.83, 6.8, 28], "600 K": [0.073, 0.72, 5.9, 26], "900 K": [0.055, 0.54, 4.6, 24]}}, "undoped_seebeck_coefficient_microvolt_per_K": {"900 K": -448}, "undoped_seebeck_coefficient_with_scattering_by_density_of_states_microvolt_per_K": {"900 K": -931}, "undoped_seebeck_coefficient_by_axis_microvolt_per_K": {"a": {"900 K": -677}, "b": {"900 K": -408}, "c": {"900 K": -258}}, "undoped_conductivity_over_relaxation_time_1e18_per_ohm_m_s": {"900 K": 0.0001}, "undoped_conductivity_over_relaxation_time_by_axis_1e18_per_ohm_m_s": {"a": {"900 K": 0.00011}, "b": {"900 K": 7.4e-05}, "c": {"900 K": 0.00012}}, "undoped_carriers_of_each_sign_per_cm3": {"900 K": 1400000000000000.0}, "fermi_level_above_the_conduction_band_bottom_eV": {"300 K": [-0.05, 0.03, 0.18, 0.4], "600 K": [-0.15, -0.03, 0.14, 0.38], "900 K": [-0.3, -0.12, 0.08, 0.35]}, "conductivity_mass_in_electron_masses": {"300 K": [0.41, 0.41, 0.51, 0.65], "600 K": [0.46, 0.47, 0.54, 0.67], "900 K": [0.54, 0.55, 0.59, 0.71]}, "seebeck_mass_in_electron_masses": {"300 K": [0.39, 0.39, 0.44, 2.5], "600 K": [0.47, 0.48, 0.71, 2.1], "900 K": [0.78, 0.8, 1.0, 1.9]}, "highest_power_factor_over_relaxation_time_1e10_W_per_m_K2_s": {"300 K": 22, "600 K": 56, "900 K": 84}, "doping_at_that_power_factor_per_cm3": {"300 K": 1e+21, "600 K": 1e+21, "900 K": 1e+21}, "seebeck_coefficient_at_that_power_factor_microvolt_per_K": {"300 K": -71, "600 K": -116, "900 K": -146}, "with_a_coefficient_of_at_least_100_microvolt_per_K": {"highest_power_factor_over_relaxation_time_1e10_W_per_m_K2_s": {"300 K": 2.4}, "doping_at_that_power_factor_per_cm3": {"300 K": 2e+19}, "seebeck_coefficient_at_that_power_factor_microvolt_per_K": {"300 K": -138}}, "gap_of_these_bands_eV": 1.8}, "ground_state": {"method": "r²SCAN", "program": "dft", "energy_above_hull_meV_per_atom": 0, "magnetic_order": "none"}, "notes_on_the_results": {"notes": ["The bands are r²SCAN's, corrected by a fit to HSE06's own levels at 38 k-points. Near the edges the fit misses a point that is left out of it by about 3 meV, on average.", "The bands have a gap of 1.80 eV, against a gap of 1.39 eV in r²SCAN with spin–orbit coupling.", "Within 0.3 eV of their bottom, the conduction bands have minima at the zone-boundary point k = (0.5, 0, 0) (one valley), at a point near k = (0, 0.02, 0.39) (2 valleys, 0.26 eV higher) and at the zone-boundary point k = (0, 0, 0.5) (one valley, in one spin–orbit branch, 0.28 eV higher). Here k is in the reciprocal axes of the conventional cell. Valleys with a barrier of under 15 meV between them count as one. Where the coupling parts the spins, a valley that is named for a point may lie beside it. Where two bands cross, the interpolation can make the crossing look like a valley.", "The sums count the calculated bands' states within 1.2 eV of the band edges, with BoltzTraP2's limit on the Fermi function's argument (fd._FD_XMAX) set to 60. For the second set, our script finds the mean squared velocity at each energy in bins of 0.005 meV, on up to eight randomly shifted k-meshes.", "BoltzTraP2 interpolated the bands from 555 k-points that symmetry leaves distinct, and misses further points near the edges by about 1 meV. The crystal's lattice planes lie up to 10.4 Å apart, so each k-point near a band edge was put on a line of 12 across the zone, at right angles to those planes. As a check, the sums were repeated with lines of half as many, and with a Fourier series that is smoother from one line to the next, each time with other random shifts. That changes the given tables of Seebeck coefficients and conductivities by 2% or less, with a coefficient's size taken as at least 86 μV/K and at most 500.", "The undoped values hang on the gap, and the coefficient above all on the assumption that electrons and holes have the same relaxation time. At 900 K they hold only for a perfect crystal, since a real one's defects can outnumber so few carriers. At 300 and 600 K so few carriers cross the gap that they aren't given.", "The highest power factor is sought among the dopings of 10¹⁷ to 10²¹ per cm³ that give the coefficient the carriers' own sign, and leave the Fermi level within 0.5 eV of the gap. At 300, 600 and 900 K it is still rising at one of those limits. At 300 K its coefficient is under 100 μV/K in size, so the carriers' own conduction of heat would leave a poor thermoelectric."]}, "run_times": {"this_property": ["r²SCAN+SOC single point with band energies, 6 runs (14 atoms, 32 k-points): from 9 s (bands at 8 k-points) to 60 s (bands at 62 k-points) on 16 vCPUs, summing to 3.0 min.", "Gaussian-process model of a hybrid's correction to the bands, 3 runs: 1 to 2 s each on 4 vCPUs (AMD EPYC), summing to 4 s.", "HSE06+SOC single point with band energies, 2 runs (14 atoms, 12 k-points, light settings): 4.8 min (bands at 12 k-points) and 5.3 min (bands at 18 k-points) on 16 vCPUs (Intel Xeon).", "r²SCAN+SOC single point with band energies, 3 runs (14 atoms, 32 k-points): from 86 s (bands at 108 k-points) to 2.4 min (bands at 109 k-points) on 16 vCPUs (Intel Xeon), summing to 6.1 min.", "BoltzTraP2, band interpolation and Boltzmann transport, 3 runs (14 atoms, 26 bands): from 21 s (555 irreducible k-points) to 22 s (468 irreducible k-points) on 4 vCPUs (AMD EPYC), summing to 64 s.", "BoltzTraP2, band interpolation and search for valleys (14 atoms, 26 bands, 236 irreducible k-points): 3 s on 4 vCPUs (AMD EPYC).", "Together these used 5.2 vCPU-hours."]}}